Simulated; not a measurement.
{"formula": "VAlB4", "space_group": "P6/mmm", "property": "orbital make-up of the electronic states", "method": {"name": "r²SCAN, with Löwdin's projections of the states", "program": "our DFT code", "known_error": "In our tests on 61 crystals, our DFT code and VASP agreed within 0.05 eV on a centre and 1 point on a share nine times in ten, but another choice of orbitals often changes a share by 10 to 60% of itself, and typically moves a centre by 0.1 eV, or by 0.3 for an early metal's d and 0.7 for a metal's p."}, "notes": ["Our DFT code projects the states on free atoms' orbitals, made orthogonal by Löwdin's method, and our own script averages over energy, so counts and shares are approximate.", "A shell's centre is the mean energy of the middle 80% of its filled states, over all its element's atoms, and its marks are the means around their 10% and 90% points. Its count includes its share of the bonds, so a formally empty shell has one too.", "Energies are from the Fermi level, and states are counted down to −17 eV. A shell may have gaps between its marks, so its centre is a mean and needn't be a level. Weight in a distant band can pull a mark far out, and the centre too.", "Densities of states are of both spins, and are converged to about 5%, except beside narrow peaks and in dips. Those at the Fermi level are averaged over about 0.1 eV, so beside a steep edge they take in its tail.", "The rest of the states lies in shells that aren't named, such as most elements' outer s, or in no orbital, as between the atoms. Most metals' empty p shells aren't projected on, so their neighbours' counts and shares take in part of that weight."], "caution": "The crystal's structure or ground state is in some doubt; see the notes after the results.", "values": {"filled_shells": {"V 3d": {"electrons_per_atom": 3.8, "centre_eV": -3.02, "lower_mark_eV": -7.4, "upper_mark_eV": -0.7}, "Al 3p": {"electrons_per_atom": 1.4, "centre_eV": -8.86, "lower_mark_eV": -14.3, "upper_mark_eV": -3.1}, "B 2p": {"electrons_per_atom": 2.7, "centre_eV": -6.0, "lower_mark_eV": -11.3, "upper_mark_eV": -2.4}}, "states_at_the_fermi_level_per_eV_per_atom": 0.16, "mean_states_per_eV_per_atom_in_ranges_from_the_fermi_level": {"−1.5 to 0 eV": 0.2, "−0.3 to 0 eV": 0.13, "0 to 0.3 eV": 0.25, "0 to 1.5 eV": 0.45}, "shares_at_the_fermi_level_percent": {"V 3d": 67, "B 2p": 25, "Al 3p": 2, "the rest": 6}, "states_at_the_fermi_level_per_eV_per_atom_of_its_element": {"V 3d": 0.64, "Al 3p": 0.024, "B 2p": 0.06}}, "structure": {"cell": {"a": 2.951, "c": 6.489}, "sites": [["V", "1a", 0, 0, 0], ["Al", "1b", 0, 0, 0.5], ["B", "4h", "1/3", "2/3", 0.2484]], "relaxed_in": "r²SCAN", "starting_structure": "a calculated one from the Open Quantum Materials Database"}, "ground_state": {"method": "r²SCAN", "program": "our DFT code", "energy_above_hull_meV_per_atom": 39, "magnetic_order": "antiferromagnetic"}, "notes_on_the_results": {"notes": ["Within 1.5 eV of the Fermi level the density of states, per eV and atom and averaged over about 0.1 eV, is highest (0.65) at +1.45 eV. Within 1.5 eV of the Fermi level it is lowest (0.11) at −0.35 eV.", "The remaining notes are on the crystal's structure and ground state.", "Another structure of this formula, one from Alexandria in space group Immm, lies 17 meV per atom below the crystal.", "Only some starts reach its moments, and DFT often gives such a metal moments that the real one lacks, so this one's may not be real."]}, "run_times": {"this_property": ["Our DFT code, r²SCAN single point with density of states (12 atoms, 12×12×12 k-mesh, 23×23×23 k-mesh for the density of states, spin-polarised): 28 s on 16 vCPUs (AMD EPYC)."]}}